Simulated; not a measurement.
{"formula": "Au2O3", "space_group": "Fdd2", "property": "phonon spectrum", "method": {"name": "harmonic phonons by finite displacements in r²SCAN", "program": "The DFT code for the forces and phonopy 4.13 for the interpolation, with our own scripts for the force constants and sums", "known_error": "In our tests of r²SCAN on insulators without moments, the highest optical frequency at Γ, without any longitudinal shift, was typically 1.3% from the measured one (91 crystals) and the entropy at 298 K 1.2% (62), with nine in ten within about 6 and 4%, but one soft polar mode was 30% too low."}, "notes": ["The force constants are from frozen waves at 5 distinct wavevectors, on a superlattice that is at least 7 Å across.", "The LO–TO splitting is from Born charges and ε∞ found by perturbation theory with r²SCAN.", "The optical frequencies at Γ are without the shift of the longitudinal modes.", "On a superlattice under 10 Å across the displacements may be off by 5% or more, since it has few of the long waves on which they rest.", "The sums over the modes are given whether or not the crystal survives to each temperature, and leave out anharmonicity and thermal expansion.", "An instability between the calculated wavevectors could be missed, as could a weak one to a uniform strain.", "The Debye temperature is that of a Debye spectrum with the same mean frequency, and can lie far from the usual one, which rests on the sound waves.", "The dispersion's lines are in the reciprocal axes of the conventional cell, and run from Γ up to the wave that doubles the primitive cell. A point with * is interpolated, which is least sure for the lowest branches, and can make a real mode imaginary. At ζ = 0 the longitudinal modes have their shift for that direction. On a superlattice under 10 Å across, a low mode with * can be off by half or more, as one was in our test of HfVGe.", "Wavevectors q are in the reciprocal axes of the conventional cell. After ≡ comes the shortest equivalent one.", "The values leave out spin–orbit coupling.", "The remaining notes are on the crystal's structure and ground state.", "In our tests on compounds of Rh, Ir, Pd, Pt or Au with oxygen or a halogen, the gap in r²SCAN was typically 30 to 50% narrower than HSE06's, which may itself be too wide."], "structure": {"cell": {"a": 10.539, "b": 12.871, "c": 3.907}, "sites": [["Au", "16b", 0.1168, 0.2045, 0], ["O", "8a", 0, 0, 0.0648], ["O", "16b", 0.0188, 0.3321, 0.1348]], "relaxed_in": "r²SCAN", "starting_structure": "a measured one from the Crystallography Open Database"}, "values": {"has_imaginary_modes": false, "highest_frequency_cm-1": 657, "optical_frequencies_at_gamma_cm-1": [91, 118, 120, 137, 143, 170, 178, 193, 206, 279, 297, 330, 360, 387, 404, 535, 536, 555, 560, 562, 587, 605, 606, 612, 614, 615, 619], "highest_longitudinal_frequency_at_gamma_cm-1": 657, "frequencies_at_zone_boundary_cm-1": {"q = (0, 1, 0)": [52, 52, 68, 68, 111, 111, 138, 138, 163, 163, 197, 197, 286, 286, 365, 365, 386, 386, 546, 546, 557, 557, 565, 565, 605, 605, 610, 610, 633, 633], "q = (1/2, 1/2, 1/2)": [56, 75, 100, 106, 112, 114, 129, 138, 144, 166, 177, 193, 281, 292, 353, 378, 387, 401, 531, 548, 550, 558, 567, 583, 603, 606, 610, 615, 618, 621], "q = (1, 0, 0)": [61, 61, 83, 83, 111, 111, 133, 133, 144, 144, 193, 193, 285, 285, 357, 357, 405, 405, 536, 536, 566, 566, 569, 569, 606, 606, 614, 614, 624, 624], "q = (0, 0, 1) ≡ (1, 1, 0)": [63, 63, 101, 101, 118, 118, 118, 118, 153, 153, 173, 173, 290, 290, 384, 384, 386, 386, 541, 541, 556, 556, 567, 567, 607, 607, 613, 613, 621, 621]}, "dispersion_cm-1": {"(ζ, 0, 0)": {"ζ = 0": [0, 0, 0, 91, 117, 120, 137, 143, 170, 179, 193, 206, 279, 298, 330, 360, 387, 404, 535, 536, 555, 562, 569, 587, 606, 606, 612, 614, 619, 645], "ζ = 1/2*": [31, 38, 69, 87, 115, 118, 126, 127, 157, 186, 190, 195, 276, 294, 345, 358, 398, 403, 532, 540, 560, 561, 572, 577, 604, 605, 614, 614, 620, 638], "ζ = 1": [61, 61, 83, 83, 111, 111, 133, 133, 144, 144, 193, 193, 285, 285, 357, 357, 405, 405, 536, 536, 566, 566, 569, 569, 606, 606, 614, 614, 624, 624]}, "(0, ζ, 0)": {"ζ = 0": [0, 0, 0, 91, 118, 120, 137, 143, 170, 178, 193, 206, 281, 297, 330, 360, 387, 404, 536, 536, 555, 560, 562, 587, 605, 606, 612, 614, 615, 657], "ζ = 1/2*": [27, 32, 59, 78, 104, 122, 132, 148, 166, 183, 183, 204, 281, 293, 341, 368, 383, 399, 537, 542, 557, 559, 564, 579, 603, 607, 610, 612, 620, 650], "ζ = 1": [52, 52, 68, 68, 111, 111, 138, 138, 163, 163, 197, 197, 286, 286, 365, 365, 386, 386, 546, 546, 557, 557, 565, 565, 605, 605, 610, 610, 633, 633]}, "(0, 0, ζ)": {"ζ = 0": [0, 0, 0, 91, 117, 120, 137, 143, 170, 178, 193, 206, 279, 297, 330, 360, 388, 404, 535, 538, 555, 560, 566, 587, 605, 606, 614, 615, 619, 627], "ζ = 1/2*": [74, 76, 91, 107, 108, 110, 125, 150, 159, 162, 162, 191, 282, 297, 350, 378, 394, 395, 535, 541, 550, 555, 574, 584, 604, 608, 614, 614, 614, 615], "ζ = 1": [63, 63, 101, 101, 118, 118, 118, 118, 153, 153, 173, 173, 290, 290, 384, 384, 386, 386, 541, 541, 556, 556, 567, 567, 607, 607, 613, 613, 621, 621]}}, "density_of_states": {"bin_width_cm-1": 40, "percent_of_modes": [1, 7, 12, 11, 10, 0, 1, 6, 3, 8, 2, 0, 0, 12, 8, 20, 0]}, "mean_frequency_cm-1": 353, "mean_frequency_by_element_cm-1": {"Au": 156, "O": 484}, "debye_temperature_of_the_mean_frequency_K": 677, "widest_gap_cm-1": 126, "branch_groups": [{"branches": 12, "range_cm-1": [0, 206], "kinetic_energy_percent": {"Au": 91}}, {"branches": 2, "range_cm-1": [276, 299], "kinetic_energy_percent": {"O": 87, "Au": 13}}, {"branches": 4, "range_cm-1": [330, 405], "kinetic_energy_percent": {"O": 94}}, {"branches": 6, "range_cm-1": [531, 587], "kinetic_energy_percent": {"O": 95}}, {"branches": 6, "range_cm-1": [602, 657], "kinetic_energy_percent": {"O": 95}}], "zero_point_energy_meV_per_atom": 65.6, "vibrational_free_energy_meV_per_atom": {"50 K": 65, "100 K": 63, "200 K": 52, "298 K": 33, "600 K": -59, "1000 K": -237}, "vibrational_entropy_J_per_K_mol_atoms": {"50 K": 2.2, "100 K": 6.6, "200 K": 14.7, "298 K": 21.5, "600 K": 36.4, "1000 K": 48.6}, "isochoric_heat_capacity_J_per_K_mol_atoms": {"50 K": 4.2, "100 K": 8.7, "200 K": 15.0, "298 K": 19.0, "600 K": 23.1, "1000 K": 24.2}, "isochoric_specific_heat_at_298_K_J_per_g_K": 0.214, "mean_on_site_force_constant_N_per_m": {"Au": 440, "O": 241}, "rms_displacement_along_one_axis_at_298_K_Å": {"Au": 0.066, "O": 0.081}, "rms_displacement_along_one_axis_at_0_K_Å": {"Au": 0.028, "O": 0.052}, "rms_displacement_by_axis_at_298_K_Å": {"Au": {"a": 0.061, "b": 0.059, "c": 0.076}, "O": {"a": 0.076, "b": 0.079, "c": 0.088}}}, "measured": ["Measured: heat capacity 114.01 J/(mol K) (298 K).", "Measured: heat capacity 114 J/(mol K) (298 K).", "Measured: standard entropy 125 J/(mol K) (298 K).", "Measured: standard entropy 126 J/(mol K) (298 K).", "Measured: standard entropy 125.5 J/(mol K) (298 K)."], "ground_state": {"method": "r²SCAN", "program": "dft", "energy_above_hull_meV_per_atom": 0, "magnetic_order": "none"}, "notes_on_the_results": {"notes": ["The zone's boundary is listed only where a wave doubles the cell. The softest mode there has 90% of its kinetic energy on Au and 10% on O, and moves the atoms mostly along c."]}, "run_times": {"this_property": ["r²SCAN single point, 17 runs (10 atoms, 192 k-points): 16 to 28 s each on 4 vCPUs (AMD EPYC), summing to 6.4 min.", "r²SCAN single point, 55 runs (20 atoms, 96 k-points): 12 to 28 s each on 16 vCPUs (AMD EPYC), summing to 17 min.", "r²SCAN DFPT permittivity and Born charges with their ground state (10 atoms, 160 k-points, further k-points of its own for the field's response): 16 s on 16 vCPUs (AMD EPYC).", "phonopy, phonon spectrum and thermal properties from given force constants (10 atoms): 4 s on 4 vCPUs (Intel Xeon).", "phonopy, phonon density of states from given force constants (10 atoms): 2 s on 4 vCPUs (Intel Xeon).", "phonopy, phonon dispersion from given force constants (10 atoms): 1 s on 4 vCPUs (Intel Xeon).", "Together these used 5.1 vCPU-hours."]}}